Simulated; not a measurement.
{"formula": "Ti2O3", "space_group": "R-3c", "property": "sound speeds, the Debye temperature, and rough estimates of the thermal conductivity", "method": {"name": "Christoffel's equation for sound, starting from the crystal as relaxed in r²SCAN+rVV10", "program": "dft", "run_in": "r²SCAN+rVV10", "by_quantity": ["Debye temperature, longitudinal speed of sound, transverse speed of sound: r²SCAN+rVV10, from the elastic constants"], "in_general": "The elastic constants, from strained cells in the ground state's own method, give the speeds and the Debye temperature. Cahill's model gives the conductivity of a glass, and Slack's formula a rough one for the crystal, with no scattering calculated and the anharmonicity guessed from Poisson's ratio. In our test on 51 measured crystals, with r²SCAN's elastic constants, Slack's was typically off by a factor of 2.6, either way. The ground state's own program gives the stresses. Our own scripts fit the elastic constants to them, and apply the published formulas."}, "values": {"longitudinal_sound_speed_of_a_polycrystal_in_km/s": 8.86, "shear_sound_speed_of_a_polycrystal_in_km/s": 4.56, "Debye_mean_of_the_sound_speeds_in_km/s": 5.1, "highest_sound_speed_in_any_direction_in_km/s": 9.13, "lowest_sound_speed_in_any_direction_in_km/s": 4.07, "acoustic_impedance_of_a_polycrystal_in_MRayl": 41.3, "Debye_temperature_from_the_elastic_constants_in_K": 699, "least_lattice_thermal_conductivity_at_300_K_by_Cahill's_model_in_W/(m_K)": 1.5, "lattice_thermal_conductivity_at_300_K_by_Slack's_formula_in_W/(m_K)": null}, "structure": {"cell": {"a": 5.085, "c": 13.723}, "sites": [["Ti", "12c", 0, 0, 0.1557], ["O", "18e", 0.3148, 0, 0.25]], "relaxed_in": "r²SCAN+rVV10", "starting_structure": "a measured one from the Crystallography Open Database"}, "notes_on_the_results": {"notes": ["Sound, from the elastic constants by the DFT code's r²SCAN+rVV10: in a polycrystal 8.86 km/s lengthwise and 4.56 in shear, from a bulk modulus of 237 GPa, a shear modulus of 96.9 GPa and a density of 4.66 g/cm³. Its acoustic impedance is 41.3 MRayl.", "The three waves' speeds in km/s are 8.83, 4.96 and 4.54 along a; 8.33, 4.90 and 4.90 along c. Over all directions they range from 4.07 to 9.13.", "Debye temperature: 699 K, from a mean speed of 5.10 km/s, which is over the single crystal's directions and weights the slowest waves most.", "Cahill's model gives 1.50 W/(m K) at 300 K for the conductivity that its lattice would have as a glass, which is roughly the least that it could have.", "In r²SCAN+rVV10 it is a metal, whose electrons carry and scatter heat, so Slack's estimate is left out."]}, "run_times": {"this_calculation": ["r²SCAN+rVV10 relaxation in a fixed cell for the elastic constants, 4 runs (10 atoms, 13×13×13 k-mesh): from 67 s (5 steps) to 2.2 min (6 steps) on 16 vCPUs, summing to 6.8 min."]}}